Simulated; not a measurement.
{"formula": "Sr6Ni2RuO12", "space_group": "C2/m", "property": "electric field gradients and quadrupole couplings", "method": {"name": "r²SCAN+U (U = 2.4 eV on Ni)", "program": "our DFT code", "known_error": "In our tests on 74 crystals, none a known magnet or with a U, 83 quadrupole couplings lay typically 10% from the measured ones, but small ones can be far off, and in four salts with nearly degenerate d orbitals Fe's Mössbauer splittings were mostly 1.6 to 3 times too large."}, "notes": ["The gradients are for atoms at rest. Vzz is the tensor's principal value of largest size. A coupling is the size of eQVzz/h, for the isotope's tabulated quadrupole moment Q (Stone, IAEA, INDC(NDS)-0833, 2021). A site's number counts its element's sites in the structure's order.", "The gradient at Ni is less sure than the known error says. In our repeats of gradients over 0.3 × 10²¹ V/m² that passed our other checks, our DFT code's and VASP's sizes differed by over a quarter at 17 of 48 sites of Ni and 12 of 44 of Ir, against 4% of all others.", "The gradients are those of the magnetic state, whose order, uneven filling of the orbitals or slight distortion can give a site a gradient or an asymmetry that the structure's symmetry forbids. Where it makes a site's atoms differ, the largest is given. An NQR line leaves out the hyperfine field of that order, which would split it.", "The remaining notes are on the crystal's structure and ground state.", "r²SCAN+U can choose the wrong magnetic order, or give one to a crystal that really has none."], "caution": "Some of these results are doubtful; see the notes after them.", "values": {"sites": {"Sr1": {"Vzz_1e21_V_per_m2": -3.13, "asymmetry": 0.91, "isotope": "87Sr", "quadrupole_coupling_size_MHz": 23.1, "highest_NQR_line_MHz": 3.57}, "Sr2": {"Vzz_1e21_V_per_m2": 2.81, "asymmetry": 0.88, "isotope": "87Sr", "quadrupole_coupling_size_MHz": 20.7, "highest_NQR_line_MHz": 3.23}, "Sr3": {"Vzz_1e21_V_per_m2": 2.44, "asymmetry": 0.8, "isotope": "87Sr", "quadrupole_coupling_size_MHz": 18.0, "highest_NQR_line_MHz": 2.83}, "Ni": {"Vzz_1e21_V_per_m2": 0.42, "asymmetry": 0.27, "isotope": "61Ni", "quadrupole_coupling_size_MHz": 1.65, "highest_NQR_line_MHz": 0.835}, "Ru": {"Vzz_1e21_V_per_m2": -4.82, "asymmetry": 0.0, "isotope": "101Ru", "quadrupole_coupling_size_MHz": 53.6, "highest_NQR_line_MHz": 16.1}, "O1": {"Vzz_1e21_V_per_m2": 17.9, "asymmetry": 0.13, "Vzz_axis": "towards a neighbouring Ni", "isotope": "17O", "quadrupole_coupling_size_MHz": 11.1, "highest_NQR_line_MHz": 3.32}, "O2": {"Vzz_1e21_V_per_m2": 6.25, "asymmetry": 0.02, "Vzz_axis": "towards a neighbouring Ru", "isotope": "17O", "quadrupole_coupling_size_MHz": 3.87, "highest_NQR_line_MHz": 1.16}, "O3": {"Vzz_1e21_V_per_m2": 10.4, "asymmetry": 0.01, "Vzz_axis": "towards a neighbouring Ni", "isotope": "17O", "quadrupole_coupling_size_MHz": 6.43, "highest_NQR_line_MHz": 1.93}, "O4": {"Vzz_1e21_V_per_m2": 9.91, "asymmetry": 0.02, "Vzz_axis": "towards a neighbouring Ni", "isotope": "17O", "quadrupole_coupling_size_MHz": 6.13, "highest_NQR_line_MHz": 1.84}, "O5": {"Vzz_1e21_V_per_m2": 8.94, "asymmetry": 0.31, "Vzz_axis": "along its bonds to Ni and Ru", "isotope": "17O", "quadrupole_coupling_size_MHz": 5.53, "highest_NQR_line_MHz": 1.63}}}, "structure": {"cell": {"a": 16.412, "b": 5.445, "c": 6.787, "beta": 113.7}, "sites": [["Sr", "4i", 0.1246, 0, 0.7183], ["Sr", "4i", 0.2189, 0, 0.2855], ["Sr", "4i", 0.4515, 0, 0.7078], ["Ni", "4i", 0.3324, 0, 0.9997], ["Ru", "2a", 0, 0, 0], ["O", "4e", 0.25, 0.25, 0], ["O", "4i", 0.0537, 0, 0.3189], ["O", "4i", 0.2818, 0, 0.6859], ["O", "4i", 0.3859, 0, 0.3141], ["O", "8j", 0.0815, 0.248, 0.9995]], "relaxed_in": "r²SCAN+U (U = 2.4 eV on Ni)", "starting_structure": "a guess, made by putting other elements into another crystal's structure, and relaxing or resizing it with learned potentials"}, "ground_state": {"method": "r²SCAN+U", "program": "our DFT code", "energy_above_hull_meV_per_atom": 1, "magnetic_order": "ferromagnetic", "kind_of_order_is_decided_in_this_method": false}, "notes_on_the_results": {"notes": ["By Löwdin's projections, O1's p orbital along the axis of Vzz holds 1.39 electrons, and the two across it 1.79 each on average; O3's p orbital along the axis of Vzz holds 1.48 electrons, and the two across it 1.74 each on average; O4's p orbital along the axis of Vzz holds 1.49 electrons, and the two across it 1.74 each on average. These counts move charge from anions to cations, so they compare only between sites with like neighbours, and to about 0.03 electron. In our tests such counts followed large changes of a gradient, but not always those of about 10%.", "At Sr1, Sr2, Sr3, Ni and Ru, a coarser mesh of k-points may change the gradient by up to a quarter, or by 0.04 × 10²¹ V/m² where it is small.", "Where the asymmetry is near 1, Vzz's sign and axis say little.", "The remaining notes are on the crystal's structure and ground state.", "The magnetic order is undecided, since the lowest states are too close to rank with confidence.", "The electrons with a U may settle in several states, and this is the lowest that a search found in this cell.", "The crystal comes out as a metal with its U, which suits insulators: a U favours moments, and an order of charges or orbitals that would open a gap can be missed.", "The ground state leaves out spin–orbit coupling, which is strong on Ru, and can change or remove the moments, and with them the order and any gap."]}, "run_times": {"this_property": ["Our DFT code, r²SCAN+U single point with electric field gradients, 2 runs (21 atoms, spin-polarised): 98 s (320 k-points) and 3.1 min (768 k-points) on 16 vCPUs (AMD EPYC).", "Our DFT code, r²SCAN+U single point (21 atoms, 360 k-points, spin-polarised): 1.8 min on 16 vCPUs (AMD EPYC).", "Together these used 1.8 vCPU-hours."]}}